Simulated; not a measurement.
{"formula": "K4CoIr3S8", "space_group": "R-3m", "property": "refractive index and optical absorption", "method": {"name": "r²SCAN by independent particles, moved to HSE06's gap, without excitons, local fields, phonons or spin–orbit coupling", "program": "dft", "known_error": "In our tests on 54 crystals with direct gaps over 1.2 eV, it missed the refractive index measured below the gap by 3% on average, while Abbe numbers were about a quarter too high, and absorption near the edge was often only half the measured."}, "notes": ["If p, d or f levels of Ir form a band edge, spin–orbit coupling mixes them, which can brighten a weak or forbidden transition, though not one that parity forbids, and can shrink the spread between polarisations.", "The onsets share the error of HSE06's gap. In our tests on eight compounds of Cr, Fe, Co or Ni without moments, HSE06's gap was always wider than the measured one, by 0.5 to 2.3 eV, about as much as it lay above plain r²SCAN's.", "Coordinates of k are in the reciprocal axes of the conventional cell."], "caution": "Some of these results are doubtful; see the notes after them.", "structure": {"cell": {"a": 7.318, "c": 20.3}, "sites": [["K", "3a", 0, 0, 0], ["K", "9e", 0.5, 0, 0], ["Co", "3b", 0, 0, 0.5], ["Ir", "9d", 0.5, 0, 0.5], ["S", "6c", 0, 0, 0.2224], ["S", "18h", 0.1629, 0.8371, 0.5552]], "relaxed_in": "r²SCAN", "starting_structure": "a calculated one from the Alexandria database"}, "values": {"refractive_index_at_long_wavelengths": 2.75, "electronic_permittivity": 7.56, "refractive_index_at_589_nm": 3.22, "refractive_index_at_589_nm_by_polarisation": {"across c": 3.49, "along c": 2.57}, "birefringence_at_long_wavelengths": 0.545, "birefringence_at_589_nm": 0.926, "abbe_number": null, "onset_of_direct_absorption_at_1_per_μm_eV": 2.05, "onset_above_band_gap_eV": 0.11, "onset_of_direct_absorption_at_10_per_μm_eV": 2.44, "direct_absorption_at_589_nm_per_μm": 1.5, "efficiency_of_an_ideal_solar_cell_0.5_μm_thick_by_direct_absorption_percent": 21.0}, "ground_state": {"method": "r²SCAN", "program": "dft", "energy_above_hull_meV_per_atom": 23, "magnetic_order": "none"}, "notes_on_the_results": {"notes": ["Every transition is moved up by 0.92 eV, which makes the least direct gap 1.96 eV, as in HSE06. That is also its band gap, to within 0.02 eV. The calculated cell is nearly 4 copies of a smaller one, whose bands it folds together, so the least direct gap here may be an indirect gap of that smaller cell.", "The transition across r²SCAN's least direct gap, at the zone-boundary point k = (0, 0.5, 1) in this cell's folded zone, is weak: its Kane energy 2|p|²/m is 0.05 eV, as a mean over polarisations (0.00 across c and 0.15 along c). The first transition at that point whose mean Kane energy is 1 eV or more lies 0.96 eV higher.", "Some polarisation reaches 1 per μm at 1.97 eV, and at 2.09 eV all of them do, a spread of 0.13 eV. By axis, it is first reached at 2.09 eV across c and 1.97 eV along c.", "Up to 9 eV, the mean ε₂, smoothed by 0.1 eV, has 5 peaks, of which the lowest in energy and the most prominent are 7.9 at 3.7 eV, 8.8 at 4.7 eV, 7.3 at 6.3 eV and 7.3 at 7.6 eV.", "Light of 589 nm lies above the direct gap, so the index there is the real part of a complex one, which we haven't tested and which can change fast with the wavelength. The mean index rises by 0.1116 from 656 to 486 nm, for an Abbe number of 19.9, which doesn't count, since the crystal absorbs at or near those wavelengths.", "Sunlight (AM1.5G) offers 16.0 mA/cm² above the band gap of 1.94 eV, of which a film 500 nm thick on a mirror, with no reflection at its front, absorbs 13.9. With only the radiative loss of a perfect absorber with that gap, a film's efficiency would be 21.0%.", "Spin–orbit coupling, which is left out, narrows the band gap by 0.06 eV, and may move the onsets by as much.", "If this gap lies between the filled and the empty d levels of Co, HSE06 may overstate it, since in pyrite it sets such levels over 1 eV farther apart than GW does (Zhang and Jiang, 2021, Front. Chem. 9, 747972). The onsets would then be too high, and the index too low.", "The remaining notes are on the crystal's structure and ground state.", "At its size, the gap in r²SCAN is typically 20 to 40% too narrow, by our tests, and can be under half the real one."]}, "run_times": {"this_property": ["HSE06 single point with band energies (16 atoms, 4×4×4 k-mesh, bands at 1 k-point): 46 s on 16 vCPUs (Intel Xeon).", "r²SCAN single point with independent-particle optics (16 atoms, 4×4×4 k-mesh, 157 bands, k·p interpolation between the k-points): 1.8 min on 4 vCPUs (Intel Xeon).", "r²SCAN single point with independent-particle optics (16 atoms, 4×4×4 k-mesh, 1 k-point for the optics, 43 empty bands): 36 s on 4 vCPUs (Intel Xeon).", "Together these used 22 vCPU-minutes."]}}